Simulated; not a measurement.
{"formula": "As2Se2S", "space_group": "C2/m", "property": "point defect", "of": {"defect": "N on S's site"}, "method": {"name": "r²SCAN+rVV10 supercell at one k-point, searched from several starting structures in PBEsol, corrected for its size, and set against HSE06's band edges", "program": "VASP 6.6.1, with our DFT code for the band edges and the permittivity, and pydefect 0.10.1 for the correction", "known_error": "Twenty-four acceptors' levels were 0.26 eV from measured ones on average, and mostly too deep; formation energies were 0.5 eV off for Schottky and Frenkel pairs, nearly all in halides, and a like calculation of neutral oxygen vacancies was 0.8 eV off."}, "notes": ["Charges from +1 to −1 were calculated, in a supercell of 50 atoms whose images lie 9.5 Å apart. There, at one mean-value k-point, away from Γ, VASP relaxed eight defect structures with PBEsol, and then, with r²SCAN+rVV10, the best at each charge that the defect held. A relaxation stops, often at its first step in the second functional, once it is predicted to gain under 4 meV more in the first or 8 meV in the second, and that gain is counted. One that runs out of steps may have up to 50 meV left. The size correction (after Kumagai and Oba) uses a static permittivity of 11 to 180 by axis.", "N₂ is taken as no richer than at 1000 K and 1 bar, and all else is at 0 K.", "Only the nearest neighbours are listed, so longer bonds may be left out."], "caution": "Some of these results are doubtful; see the notes after them.", "structure": {"cell": {"a": 13.73, "b": 3.672, "c": 9.455, "beta": 95.85}, "sites": [["As", "4i", 0.1076, 0, 0.4223], ["As", "4i", 0.2938, 0, 0.8689], ["Se", "4i", 0.2672, 0, 0.3302], ["Se", "4i", 0.4758, 0, 0.7204], ["S", "4i", 0.1431, 0, 0.9568]], "relaxed_in": "r²SCAN+rVV10", "starting_structure": "a calculated one, made by putting other elements into a structure from the Materials Project or the Crystallography Open Database and relaxing it with the learned potential PET-OMat"}, "values": {"host_band_gap_eV": 1.11, "stable_charges": [0, -1], "transition_levels": [{"charges": "0/-1", "above_valence_band_eV": 0.0, "below_conduction_band_eV": 1.11, "kind": "shallow acceptor"}], "formation_energy_with_fermi_level_at_valence_band_top_eV": {"0": 2.74, "-1": 2.74}, "formation_energy_with_fermi_level_in_mid_gap_eV": 2.19, "growth_for_these_energies": {"favours_the_defect": "most", "chemical_potentials_from_elements_at_0_K_eV": {"N": -1.03, "S": -0.28}, "in_equilibrium_with": ["the phases into which the crystal would decompose, in its place", "N₂ gas at 1000 K and 1 bar", "solid As₂Se₃ from the Materials Project", "solid As₂SeS₂ from our own calculations", "solid As₄S₄ from the Materials Project"]}}, "ground_state": {"method": "r²SCAN+rVV10", "program": "our DFT code", "energy_above_hull_meV_per_atom": 36, "magnetic_order": "none"}, "notes_on_the_results": {"notes": ["Aligned by the mean electrostatic potential, HSE06's valence-band top lies 0.15 eV below r²SCAN+rVV10's, and its conduction-band bottom 0.18 eV above r²SCAN+rVV10's, whose gap is 0.77 eV with the supercell's settings. Unless it is said below, a deep level stays put while those edges move, so its depth changes by that edge's shift.", "The level (0/−1) is shallow: no deeper state of its hole was found by a search that began in PBEsol, and a hydrogen-like model with a calculated band mass of 0.47 free-electron masses binds it by under 0.01 eV.", "At a charge of −1, it has 3 As at 1.88 to 1.96 Å, where S had 3 As at 2.31 to 2.56 Å, and lies 0.6 Å off the site.", "These energies put the crystal 36 meV per atom above its competing phases of other formulas, so it is taken as level with them, which narrows the chemical potentials' range or fixes them.", "The remaining notes are on the crystal's structure and ground state.", "Another structure of this formula, one from our own calculations in space group P1, whose strongest bonds, judged by their lengths, form layers, lies 34 meV per atom below the crystal.", "At its size, the gap in r²SCAN+rVV10 is typically 20 to 40% too narrow, by our tests, and can be under half the real one."]}, "run_times": {"this_property": ["Our DFT code, r²SCAN single point, 2 runs (10 atoms): 9 s (40 k-points) and 16 s (160 k-points) on 4 vCPUs (AMD EPYC).", "Our DFT code, r²SCAN single point with band energies (10 atoms, 108 k-points, bands at 159 k-points): 14 s on 16 vCPUs (AMD EPYC).", "Our DFT code, r²SCAN single point with band energies, 4 runs (10 atoms): from 14 s (108 k-points, bands at 20 k-points) to 19 s (96 k-points, bands at 4 k-points) on 4 vCPUs (AMD EPYC), summing to 66 s.", "Our DFT code, HSE06 single point with band energies (10 atoms, 81 k-points, bands at 10 k-points): 3.9 min on 16 vCPUs (AMD EPYC).", "Our DFT code, r²SCAN DFPT Γ-point phonons, permittivity and Born charges with their ground state (10 atoms, 108 k-points, 525-point k-mesh for the density and further k-points of its own for the field's response): 4.3 min on 16 vCPUs (AMD EPYC).", "Our DFT code, r²SCAN DFPT Γ-point phonons with their ground state (10 atoms, 432 k-points): 2.0 min on 16 vCPUs (AMD EPYC).", "pydefect, finite-size charge corrections, 8 runs: 2 to 4 s each on 4 vCPUs (AMD EPYC), summing to 25 s.", "Its runs, timed or not, include those on the perfect crystal, and any on an element, but not those behind its hull of competing phases."]}}